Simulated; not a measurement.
{"material": "amorphous Si₈₅Ge₁₅ oxide", "family": "silicate glasses and oxynitrides", "design": {"base": "Si", "second": "Ge", "second_percent": 15, "third": null, "third_percent": 0, "fourth": null, "fourth_percent": 0, "nitrogen": 0}, "nominal_atomic_percent": {"Ge": 5.0, "O": 66.67, "Si": 28.33}, "method": "One cell of this glass, which learned potentials quenched from the melt and DFT then relaxed. One cell's values scatter about the glass's. Springs kept the hot anions from pairing. So fast a quench leaves more disorder than a real glass has, and the composition may really crystallise or unmix. VASP then calculated the cells in r²SCAN+rVV10 at one k-point, without spin. A cell counts as relaxed if no force is over 0.15 eV/Å. A learned potential proposes how the ions follow a strain or a field, and directions in which it slides are pinned. That can leave one cell's modulus a fifth too high. The moduli are Voigt's averages, an upper bound. Neighbours are counted within 1.32 times the cation's usual distance to its three nearest anions, and their means are over the cations. The mean bond length averages each kind of bond's median. The formation energy is from the elements' crystals and molecules, whose runs had their own cutoff and k-meshes, with no correction. The electrons' responses are plain r²SCAN's. The spectrum is of independent electrons on a finer mesh, with the empty bands raised by HSE06's shift. Tauc's line is fitted where α is 30,000 to 100,000 per cm, and no gap is given where it ends well below the cells' lowest transitions. The index is at 633 nm, from ε∞ in a finite field, with that spectrum's dispersion.", "check_against_measurements": {"summary": "Against measurements on dense films and bulk glasses of oxides and oxynitrides, this method's mean error, and its root-mean-square error in a change, were: density 1% low and 5% (45 cases); Young's modulus 18% low and 21% (29 cases); index 1% high and 3% (34 cases); dielectric constant κ 3% low and 37% (76 cases); Tauc gap 13% low and 23% (31 cases, and 1 with no value). Over amorphous materials of all sorts, they were 1% high and 2% for 50 bond lengths, and 1% high and 13% for 53 coordination numbers. No formation energy or thermal conductivity was compared.", "properties": {"density": {"bar": "met", "least_change_taken_as_resolved": "12%"}, "Young's modulus": {"bar": "missed, with an error in a change of 21% (23% among films), against a bar of 11% and 64% for predicting no change", "least_change_taken_as_resolved": "26%"}, "refractive index": {"bar": "missed, with an error in a change of 4.1% among films, against a bar of 3.5% and 19% for predicting no change", "least_change_taken_as_resolved": "7%"}, "dielectric constant κ": {"bar": "missed, with an error in a change of 37% (45% among films), against a bar of 15% and 90% for predicting no change", "least_change_taken_as_resolved": "57%"}, "Tauc gap": {"bar": "missed, with an error in a change of 23%, against a bar of 9% and 39% for predicting no change", "least_change_taken_as_resolved": "26%"}, "mean bond length": {"bar": "missed, with an error in a change of 2.7% among films, against a bar of 2% and 22% for predicting no change", "least_change_taken_as_resolved": "4%"}, "mean coordination number": {"bar": "missed, with an error in a change of 13% (15% among films), against a bar of 10% and 69% for predicting no change", "least_change_taken_as_resolved": "17%"}}}, "atoms_in_the_cell": {"Ge": 5, "O": 66, "Si": 28}, "density_g_per_cm3": 2.618, "youngs_modulus_gpa": 68.471, "mean_coordination": 4.03, "mean_bond_length_angstrom": 1.642, "formation_energy_ev_per_atom": -2.762, "bulk_modulus_gpa": 39.414, "shear_modulus_gpa": 28.283, "failures": [], "structure_from_the_learned_potential": {"cubic_cell_side_angstrom": 11.206, "positions_angstrom": {"Ge": [[2.207, 6.87, 1.362], [3.359, 1.198, 0.324], [10.283, 7.559, 4.767], [1.245, 4.745, 10.716], [8.505, 1.405, 1.261]], "O": [[2.177, 7.519, 3.034], [6.401, 6.64, 2.077], [8.7, 6.473, 8.937], [10.399, 9.791, 0.318], [1.432, 8.393, 0.768], [8.208, 4.507, 10.718], [10.108, 6.794, 3.212], [1.024, 9.439, 9.572], [1.055, 4.691, 6.36], [4.721, 2.506, 4.885], [1.597, 0.985, 0.683], [1.319, 3.505, 0.804], [2.968, 10.955, 8.803], [10.123, 6.199, 5.814], [2.833, 9.67, 4.525], [9.733, 4.607, 1.811], [8.327, 9.672, 9.781], [3.014, 2.153, 7.675], [10.901, 1.834, 7.004], [5.001, 11.078, 4.091], [0.44, 4.614, 3.808], [0.028, 6.28, 8.184], [4.663, 6.746, 7.58], [10.578, 7.622, 10.283], [5.471, 8.665, 0.741], [9.93, 8.504, 7.733], [6.372, 1.97, 3.099], [0.106, 2.051, 2.67], [8.947, 8.571, 5.252], [0.569, 8.421, 4.934], [5.205, 4.54, 6.353], [5.638, 4.185, 1.498], [9.967, 2.395, 0.471], [6.931, 0.219, 8.176], [8.177, 11.042, 0.706], [4.117, 0.083, 6.423], [1.394, 2.414, 5.081], [4.848, 8.887, 5.945], [8.885, 10.795, 6.603], [8.308, 2.161, 7.149], [3.663, 2.235, 10.187], [2.284, 6.1, 10.839], [10.71, 4.733, 10.479], [6.733, 6.704, 10.674], [3.466, 8.715, 10.179], [8.103, 8.426, 0.921], [4.083, 4.365, 8.693], [5.269, 5.057, 3.837], [8.935, 1.192, 2.921], [6.828, 0.912, 5.516], [4.33, 1.944, 1.56], [9.687, 2.776, 4.893], [2.791, 8.616, 7.661], [0.727, 5.875, 1.538], [5.708, 9.697, 9.565], [7.365, 8.928, 7.512], [2.897, 7.225, 5.532], [2.984, 4.416, 4.682], [9.828, 4.195, 7.263], [3.823, 6.118, 1.706], [4.147, 10.873, 0.253], [1.647, 3.742, 9.322], [7.103, 2.265, 0.733], [1.598, 0.172, 6.594], [6.54, 5.104, 8.615], [10.919, 0.505, 4.691]], "Si": [[7.709, 0.701, 6.842], [7.551, 5.676, 9.732], [10.87, 5.473, 2.661], [3.845, 7.823, 6.704], [6.696, 7.601, 0.819], [1.461, 4.031, 4.943], [7.066, 9.917, 8.776], [5.2, 5.544, 2.288], [2.541, 9.392, 9.04], [2.95, 0.563, 7.405], [4.549, 4.124, 4.944], [0.567, 2.164, 1.156], [9.596, 4.164, 0.253], [10.093, 7.268, 8.788], [4.204, 10.201, 5.208], [3.094, 3.138, 8.965], [5.809, 2.606, 1.71], [10.201, 1.657, 3.804], [9.662, 2.772, 6.562], [8.803, 9.168, 6.758], [10.909, 5.349, 6.916], [8.791, 9.667, 0.129], [5.709, 1.309, 4.426], [0.633, 1.194, 5.855], [5.133, 5.208, 7.814], [2.117, 8.193, 4.452], [4.708, 9.51, 10.815], [0.332, 8.787, 10.892]]}}, "structure_relaxed_by_dft": {"cubic_cell_side_angstrom": 11.183, "positions_angstrom": {"Ge": [[2.2, 6.859, 1.353], [3.325, 1.193, 0.325], [10.26, 7.542, 4.764], [1.236, 4.737, 10.688], [8.463, 1.403, 1.262]], "O": [[2.132, 7.481, 3.038], [6.417, 6.62, 2.076], [8.689, 6.459, 8.917], [10.379, 9.801, 0.312], [1.429, 8.389, 0.773], [8.179, 4.503, 10.701], [10.084, 6.784, 3.206], [1.021, 9.424, 9.545], [1.073, 4.68, 6.35], [4.713, 2.494, 4.859], [1.564, 0.968, 0.677], [1.318, 3.488, 0.796], [2.976, 10.933, 8.789], [10.111, 6.184, 5.815], [2.837, 9.643, 4.504], [9.711, 4.582, 1.814], [8.315, 9.675, 9.752], [3.014, 2.148, 7.652], [10.883, 1.817, 7.002], [5.013, 11.048, 4.066], [0.44, 4.608, 3.802], [0.054, 6.274, 8.182], [4.663, 6.732, 7.567], [10.552, 7.618, 10.276], [5.468, 8.655, 0.761], [9.918, 8.488, 7.719], [6.368, 1.975, 3.069], [0.096, 2.056, 2.672], [8.927, 8.561, 5.243], [0.569, 8.407, 4.954], [5.19, 4.522, 6.34], [5.61, 4.185, 1.469], [9.945, 2.386, 0.468], [6.881, 0.215, 8.15], [8.131, 11.011, 0.725], [4.123, 0.081, 6.399], [1.39, 2.402, 5.072], [4.852, 8.862, 5.925], [8.865, 10.781, 6.609], [8.291, 2.16, 7.169], [3.65, 2.232, 10.168], [2.285, 6.092, 10.811], [10.678, 4.734, 10.451], [6.713, 6.704, 10.641], [3.453, 8.688, 10.17], [8.106, 8.399, 0.907], [4.071, 4.362, 8.68], [5.275, 5.04, 3.821], [8.904, 1.19, 2.92], [6.835, 0.927, 5.491], [4.296, 1.949, 1.564], [9.662, 2.77, 4.903], [2.795, 8.602, 7.641], [0.718, 5.858, 1.519], [5.69, 9.653, 9.551], [7.346, 8.903, 7.497], [2.899, 7.199, 5.519], [2.985, 4.402, 4.646], [9.828, 4.186, 7.275], [3.829, 6.147, 1.71], [4.138, 10.856, 0.255], [1.63, 3.734, 9.288], [7.066, 2.258, 0.699], [1.604, 0.156, 6.58], [6.535, 5.087, 8.589], [10.886, 0.491, 4.686]], "Si": [[7.685, 0.709, 6.835], [7.535, 5.668, 9.71], [10.846, 5.462, 2.653], [3.847, 7.804, 6.688], [6.693, 7.588, 0.819], [1.465, 4.019, 4.928], [7.04, 9.895, 8.759], [5.2, 5.541, 2.276], [2.54, 9.371, 9.024], [2.956, 0.558, 7.387], [4.546, 4.112, 4.923], [0.542, 2.159, 1.15], [9.57, 4.156, 0.249], [10.082, 7.254, 8.778], [4.21, 10.176, 5.183], [3.082, 3.132, 8.944], [5.779, 2.606, 1.685], [10.17, 1.653, 3.804], [9.645, 2.765, 6.573], [8.786, 9.152, 6.749], [10.906, 5.337, 6.917], [8.772, 9.658, 0.126], [5.713, 1.308, 4.398], [0.632, 1.178, 5.846], [5.126, 5.191, 7.8], [2.108, 8.171, 4.449], [4.696, 9.485, 10.808], [0.33, 8.787, 10.876]]}}, "run_times": ["melt and quench on the learned potential PET-MAD-S 1.6 (with VASP's single points, to correct its pressure), 6 runs (99 atoms): 6,805 to 8,438 s each on 4 vCPUs (AMD EPYC).", "r²SCAN+rVV10 relaxation in VASP, 6 runs (99 atoms): 420 to 980 s each on 16 vCPUs (AMD EPYC).", "r²SCAN response to a field in VASP, 4 runs (99 atoms): 1,297 to 1,953 s each on 16 vCPUs (AMD EPYC).", "r²SCAN+rVV10 force constants in VASP, 4 runs (99 atoms): 643 to 1,640 s each on 16 vCPUs (AMD EPYC).", "r²SCAN+rVV10 elastic constants in VASP, 6 runs (99 atoms): 1,588 to 2,943 s each on 16 vCPUs (AMD EPYC).", "HSE06 levels in VASP, 4 runs (99 atoms): 151 to 218 s each on 16 vCPUs (AMD EPYC).", "r²SCAN optical spectrum in VASP, 4 runs (99 atoms): 483 to 1,256 s each on 16 vCPUs (AMD EPYC, Intel Xeon).", "r²SCAN response to a field in VASP (again, by damped steps, as the Born charges had missed their sum rule), 3 runs (99 atoms): 1,747 to 2,815 s each on 16 vCPUs (AMD EPYC, Intel Xeon)."]}